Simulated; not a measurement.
{"formula": "Y3Zn2Si3", "space_group": "Cmcm", "property": "relaxed structure and formation energy", "method": {"name": "r²SCAN", "program": "dft", "known_error": "On alloys and other crystals with few anions or none in our tests, it missed measured formation enthalpies by 0.05 eV per atom and volumes by 1.5% on average. Its competing phases and elements may have used any of our builds. Put on one zero, their energies agreed within 0.13 meV per atom in nine of ten, but about one magnetic run in fifty ended in another state."}, "notes": ["A learned potential took the relaxation's first steps, and DFT finished it. No distortion of lower symmetry was looked for, except any that an order of spins or orbitals brings, so the crystal may be unstable against one.", "The hull is built from a list of measured and predicted phases of these elements, in the same method. Most of those were relaxed by a learned potential and then loosely by DFT, which in a few left the potential's cell as it was.", "In our tests the cohesive energies of 22 transition metals missed by 0.4 eV per atom on average, and a compound carries its elements' errors in proportion.", "The states at the Fermi level are averaged over about 0.1 eV.", "A label such as Y1 counts that element's sites, in the structure's order.", "The formation energy is relative to hcp Y (ferromagnetic in r²SCAN, unlike the real metal; the moments lower that metal by about 40 meV per Y atom), hcp Zn and diamond Si.", "Our list of phases has no other structure of this formula, so none was compared."], "values": {"formation_energy_eV_per_atom": -0.682, "energy_above_hull_meV_per_atom": 88, "cohesive_energy_eV_per_atom": 4.35, "band_gap_eV": 0.0, "states_at_fermi_level_per_eV_per_atom": 0.48, "unenhanced_sommerfeld_coefficient_mJ_per_K2_per_mol_of_atoms": 1.13, "density_g_per_cm3": 4.94, "volume_Å3_per_atom": 20.23, "magnetic_order": "none", "dimensions_of_bonding": 3, "is_polar": false, "nearest_neighbours_Å": {"Si–Si": 2.31, "Zn–Si": 2.38, "Y–Si": 2.91}, "neighbours": {"Y1": "5 Si (2 at 2.91, 1 at 2.95 and 2 at 3.14 Å), 4 Zn at 2.95 Å and 6 Y (4 at 3.76 and 2 at 3.87 Å)", "Y2": "7 Si at 3.06 to 3.18 Å, 4 Zn (2 at 3.07, 1 at 3.09 and 1 at 3.20 Å) and 3 Y (2 at 3.76 and 1 at 3.87 Å)", "Zn": "3 Si (2 at 2.38 and 1 at 2.46 Å) and 6 Y at 2.95 to 3.20 Å", "Si1": "2 Zn at 2.46 Å (104° apart) and 7 Y (1 at 2.95 and 6 at 3.14 Å)", "Si2": "1 Si at 2.31 Å, 2 Zn at 2.38 Å and 6 Y at 2.91 to 3.18 Å"}, "shortest_distances_of_other_pairs_Å": {"Zn–Zn": 3.88}, "lowest_mixture_of_other_formulas": [{"formula": "YZnSi", "space_group": "P6_3/mmc", "share_of_atoms": 0.75, "formation_energy_eV_per_atom": -0.727, "structure_is_by_analogy": true}, {"formula": "YSi", "space_group": "Cmcm", "share_of_atoms": 0.25, "formation_energy_eV_per_atom": -0.9, "structure_is_from": "the Materials Project"}], "energy_above_that_mixture_meV_per_atom": 88}, "structure": {"cell": {"a": 4.095, "b": 10.675, "c": 14.812}, "sites": [["Y", "4c", 0, 0.0644, 0.25], ["Y", "8f", 0, 0.3584, 0.0971], ["Zn", "8f", 0, 0.3536, 0.6191], ["Si", "4c", 0, 0.7879, 0.25], ["Si", "8f", 0, 0.0785, 0.0539]], "relaxed_in": "r²SCAN", "before_relaxation": {"source": "a calculated one from the Alexandria database", "space_group": "Cmcm", "cell": {"a": 4.118, "b": 10.68, "c": 14.828}, "sites": [["Y", "4c", 0, 0.0699, 0.25], ["Y", "8f", 0, 0.3625, 0.0976], ["Zn", "8f", 0, 0.3483, 0.6185], ["Si", "4c", 0, 0.7945, 0.25], ["Si", "8f", 0, 0.0803, 0.0533]]}}, "notes_on_the_results": {"notes": ["No lower state came from starting with parallel spins."]}, "run_times": {"relaxation_and_ground_state": ["The learned potential PET-MAD, first guess at the structure, which DFT may not use (16 atoms): 9 s on 4 vCPUs (AMD EPYC).", "r²SCAN single point, 2 runs (16 atoms): 13 s (120 k-points, light settings) and 28 s (40 k-points, spin-polarised) on 4 vCPUs (Intel Xeon).", "r²SCAN single point, 3 runs (16 atoms): from 7 s (120 k-points, spin-polarised, light settings) to 12 s (288 k-points) on 16 vCPUs, summing to 27 s.", "r²SCAN relaxation (16 atoms, 120 k-points, 6 steps): 7 s on 16 vCPUs (AMD EPYC).", "r²SCAN single point with band energies (16 atoms, 180 k-points, bands at 150 k-points): 45 s on 16 vCPUs (Intel Xeon).", "Together these used 24 vCPU-minutes."]}}